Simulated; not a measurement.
{"film": "amorphous In–Ga–Zn oxide (In:Ga:Zn = 1:3:6)", "defect": "one added H", "method": "Plane-wave PAW DFT in VASP 6.6.1, with the potentials In_d, Ga_d_GW, Zn, O and H, at 450 eV, in a periodic amorphous cell of about 72 metal atoms, made self-consistent at the one k-point (¼, ¼, ¼). Each run begins with a rough one in PBEsol, which in a charged cell gives a BRMIX warning, as it starts from neutral atoms. Every run is a single point at a structure that r²SCAN relaxed in our DFT code, in a cell that a learned potential had quenched. A defect's structure is a minimum from a search about one site. It needn't be the lowest there, nor its charge the stable one. The cell has one defect for about 100 O, and a uniform background cancels any charge. Its O are matched to the perfect film's by the least movement, which also names any vacant site, and a distance from the defect is from the nearest of that site and its H. r²SCAN and LAK are meta-GGAs, and HSE06 is a screened hybrid. A quadrupole coupling, as NMR sees it, is C_Q = eQV_zz/h, where V_zz is the largest principal value in size of the electric field gradient at the nucleus, with the atoms at rest and no spin. η is that tensor's asymmetry, from 0 to 1, and near 1 the sign of C_Q means little. Q is 2.85783 for ²H, −25.58 for ¹⁷O, 772 for ¹¹⁵In, 107 for ⁷¹Ga and 122 for ⁶⁷Zn, in mb (Pyykkö, Mol. Phys. 116, 1328, 2018), the last good to 8%. The cores are frozen, so their polarisation is left out. The atoms described are any H, any hydroxyl's O, the nearest metal to any H on metal and, where electrons are trapped, the nearby metal or pair of metals whose spheres gain most s electrons in r²SCAN. Beside an H, those must also match the metals that hold the electrons in our DFT code. If that leaves no O or no metal, the most changed one is added, which is that within 4 Å whose 1s level the defect moves most, up or down. In, Ga and Zn count as bonded to O within 2.65, 2.35 and 2.5 Å, and to H within 2.45, 2.2 and 2.25, and H to O within 1.3.", "film's_making": "The film is modelled by 8 cubic, periodic and stoichiometric cells of 154 atoms, with no surface and no hydrogen of their own. A learned potential cooled each from a melt, at 10 K/ps from 1,900 to 700 K, at no pressure. r²SCAN relaxed the cells to zero pressure, though a cube keeps a shear stress of about 1 GPa, and aged them: it put a vacancy (neutral, and +2) or a proton at each O, or a hydride beside each metal atom, relaxed, undid that and relaxed again, and kept any form that was over 0.04 eV lower with no O–O or metal–metal bond. A wider search can still find lower ones. A sputtered or ALD film isn't made so, and its structure may differ.", "known_errors": "Against PySCF's r²SCAN with all electrons in 11 small molecules, the gradients at In, Ga and Zn were on average 10 to 12% too small with the usual potentials, and 2 to 4% with semicore ones, which free the next s and p shells. With either they were about 4% too small at O, and 3% too large at H. In four cells of amorphous InGaZnO₄, semicore potentials raised In's by 10%, Ga's by 9% and Zn's by 4%. No value here is corrected for that. In five defects' cells with the usual potentials, a cutoff of 600 eV or four k-points moved an element's in r²SCAN by under 1% on average. No larger cell was tried, and no second code has repeated a film.", "lab_check": "Against seven measured couplings of Zn, Ga and O in crystalline oxides and hydroxides, r²SCAN's median miss was 20%, which misses our bar of 15%, LAK's 20% and HSE06's 18%. r²SCAN's were 20 to 26% too small at three Ga, 43% at the one Zn, and up to 17% too large at three O. With semicore potentials, which we tried afterwards, its median miss was 18%. We found none at In or H, or in a film.", "series": "Quadrupole couplings: added H atoms in amorphous In–Ga–Zn oxide (In:Ga:Zn = 1:3:6)", "cell": {"name": "cell 6, site 96", "atoms_with_no_defect": "In7 Ga21 Zn42 O84", "side_Å": 12.43, "film's_density_g/cm³": 5.44}, "charge": "−1", "hydrogen_is": "H on metal", "atoms_within_4_Å_of_the_defect_or_described_below,_by_their_numbers_in_this_cell,_xyz_in_Å": "H 154: 0.00 0.00 0.00; Zn 48: 0.17 0.27 -1.53; Zn 65: 1.44 0.64 0.96; O 92: 1.48 -1.26 1.51; O 77: -1.62 -1.81 0.51; Ga 14: -0.21 -1.92 1.66; O 101: 0.09 1.75 1.94; O 102: -0.84 2.18 -1.35; O 153: 2.04 -0.81 -1.73; O 120: 2.45 1.66 -0.29; Zn 46: 2.57 -1.74 -0.04; In 6: -1.76 0.85 2.58; In 4: -0.69 3.16 0.51; O 110: -0.64 0.26 -3.25; O 96: -2.64 1.94 0.98; Zn 31: -1.44 -3.02 -0.99; O 147: -0.95 -1.13 3.21; In 0: -3.59 -0.90 0.39; O 79: -3.57 0.28 -1.43; O 124: 0.19 -3.37 -1.91", "about_this_form": ["This form came from a search for H on metal, which usually isn't the lowest at this charge: in r²SCAN a hydroxyl beside a metal–metal bond is often lower."], "nuclei": [{"nucleus": "²H of atom 154", "is": "an H on metal", "neighbours_(and_how_many_O_each_metal_has)": "Zn at 1.57 Å (3 O), Zn at 1.85 Å (3 O); nearest O at 2.46 and 2.49 Å", "C_Q_MHz": {"r²SCAN": 0.066, "LAK": 0.068, "HSE06": 0.067}, "η": {"r²SCAN": 0.34, "LAK": 0.34, "HSE06": 0.37}}, {"nucleus": "¹⁷O of atom 120", "is": "the most changed O within 4 Å", "neighbours_(and_how_many_O_each_metal_has)": "Ga at 1.90 Å (5 O), Zn at 1.91 Å (3 O), Zn at 2.08 Å (5 O), In at 2.63 Å (7 O)", "from_the_defect_Å": 2.97, "in_the_perfect_film": "Ga at 1.90 Å (5 O), Zn at 1.95 Å (4 O), Zn at 2.01 Å (4 O)", "moved_from_there_Å": 0.59, "in_the_perfect_film_in_r²SCAN": {"C_Q_MHz": 5.01, "η": 0.61}, "C_Q_MHz": {"r²SCAN": -4.2, "LAK": -4.06, "HSE06": -4.32}, "η": {"r²SCAN": 0.81, "LAK": 0.81, "HSE06": 0.79}}, {"nucleus": "⁶⁷Zn of atom 48", "is": "the nearest metal to an H on metal", "neighbours": "O at 1.90, 2.17 and 2.17 Å; H at 1.57 Å; nearest metal Zn at 2.82 Å", "from_the_defect_Å": 1.57, "in_the_perfect_film": "O at 1.96, 2.01, 2.05 and 2.09 Å; nearest metal Zn at 2.81 Å", "moved_from_there_Å": 0.46, "in_the_perfect_film_in_r²SCAN": {"C_Q_MHz": 47.2, "η": 0.31}, "C_Q_MHz": {"r²SCAN": -42.8, "LAK": -43.3, "HSE06": -44.8}, "η": {"r²SCAN": 0.9, "LAK": 0.91, "HSE06": 0.85}}], "other_atoms_within_4_Å": {"columns": "the atom (and its neighbours), its distance from the defect in Å, C_Q in MHz in the perfect film in r²SCAN, the same here in r²SCAN, LAK and HSE06, and η here in r²SCAN", "rows": ["Zn 65 (3 O and 1 H, was 4 O) 1.85 -14.6 24.4 24.7 24.4 0.82", "O 92 (GaZn2) 2.46 -4.17 -3.74 -3.61 -3.89 0.33", "O 77 (InGaZn) 2.49 4.78 5.81 5.50 5.99 0.80", "Ga 14 (4 O) 2.55 16.4 -19.6 -19.8 -20.7 0.40", "O 101 (In2Zn2) 2.61 3.18 -2.53 -2.42 2.61 0.96", "O 102 (In2Zn2) 2.70 3.38 3.72 3.49 3.91 0.44", "O 153 (InGaZn2) 2.79 1.53 1.56 1.48 1.60 0.73", "Zn 46 (4 O) 3.10 19.4 16.3 16.5 16.6 0.17", "In 6 (5 O) 3.23 190 214 213 227 0.36", "In 4 (6 O) 3.27 -125 -114 -113 -120 0.43", "O 110 (Zn4) 3.32 2.56 2.69 2.67 2.71 0.64", "O 96 (In3Zn) 3.42 4.03 3.88 3.60 4.15 0.83", "Zn 31 (4 O) 3.49 -11.8 -14.1 -14.3 -14.8 0.67", "O 147 (InGa2Zn) 3.54 -1.62 -1.45 -1.38 -1.51 0.52", "In 0 (5 O) 3.72 150 170 167 178 0.54", "O 79 (In2GaZn) 3.85 2.53 2.49 2.36 2.57 0.22", "O 124 (GaZn2) 3.88 -4.59 -4.51 -4.23 -4.70 0.86"]}, "run_times": ["r²SCAN ground state, with core levels and field gradients, in VASP, 2 runs (154 to 155 atoms): 302 to 434 s each on 16 vCPUs (AMD EPYC, Intel Xeon).", "LAK ground state, with core levels and field gradients, in VASP (155 atoms): 655 s on 16 vCPUs (AMD EPYC).", "HSE06 ground state, with core levels and field gradients, in VASP (155 atoms): 2,302 s on 16 vCPUs (AMD EPYC)."]}